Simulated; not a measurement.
{"formula": "LaAgSn", "space_group": "P-6m2", "property": "electric field gradients and quadrupole couplings", "method": {"name": "r²SCAN", "program": "dft", "known_error": "In our tests on 74 crystals, 83 quadrupole couplings of various elements lay typically 10% from the measured ones, and within 25% four times in five, though small ones can be far off."}, "notes": ["The gradients are for atoms at rest. Vzz is the tensor's principal value of largest size. A coupling is the size of eQVzz/h, for the isotope's tabulated quadrupole moment Q (Stone, IAEA, INDC(NDS)-0833, 2021).", "Spin–orbit coupling is left out, which can move the gradients at and beside Sn. In our tests it moved some heavy elements' by next to nothing, and Bi's in Bi₂Se₃ by over half."], "caution": "Some of these results are doubtful; see the notes after them.", "values": {"sites": {"La": {"Vzz_1e21_V_per_m2": -1.3, "asymmetry": 0.0, "Vzz_axis": "along c", "isotope": "139La", "quadrupole_coupling_size_MHz": 6.48, "highest_NQR_line_MHz": 1.39}, "Ag": {"Vzz_1e21_V_per_m2": 13.2, "asymmetry": 0.0}, "Sn": {"Vzz_1e21_V_per_m2": 7.66, "asymmetry": 0.0}}}, "structure": {"cell": {"a": 4.812, "c": 4.01}, "sites": [["La", "1a", 0, 0, 0], ["Ag", "1d", "1/3", "2/3", 0.5], ["Sn", "1f", "2/3", "1/3", 0.5]], "relaxed_in": "r²SCAN", "starting_structure": "a guess, made by putting other elements into a known structure and scaling its cell"}, "ground_state": {"method": "r²SCAN", "program": "dft", "energy_above_hull_meV_per_atom": 74, "magnetic_order": "none"}, "notes_on_the_results": {"notes": ["At Ag and Sn, a coarser mesh of k-points may change the gradient by up to a quarter, or by 0.04 × 10²¹ V/m² where it is small.", "The remaining notes are on the crystal's structure and ground state.", "The crystal lies 74 meV per atom above another structure of this formula, one built by analogy with a form of PrAgSn, in space group P6_3mc."]}, "run_times": {"this_property": ["r²SCAN single point with electric field gradients (3 atoms, 14,812 k-points): 11 s on 16 vCPUs (AMD EPYC).", "r²SCAN single point with electric field gradients (3 atoms, 5,780 k-points): 60 s on 4 vCPUs (Intel Xeon).", "Together these used 6.9 vCPU-minutes."]}}